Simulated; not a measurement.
{"formula": "Fe2As", "space_group": "P4/nmm", "property": "sound speeds, the Debye temperature, and rough estimates of the thermal conductivity", "method": {"name": "Christoffel's equation for sound, starting from the crystal as relaxed in vdW-DF-cx", "program": "VASP 6.6.1", "run_in": "vdW-DF-cx", "by_quantity": ["Debye temperature, longitudinal speed of sound, transverse speed of sound: vdW-DF-cx, from the elastic constants"], "in_general": "The elastic constants, from strained cells in the ground state's own method, give the speeds and the Debye temperature. Cahill's model gives the conductivity of a glass, and Slack's formula a rough one for the crystal, with no scattering calculated and the anharmonicity guessed from Poisson's ratio. In our test on 51 measured crystals, with r²SCAN's elastic constants, Slack's was typically off by a factor of 2.6, either way. The ground state's own program gives the stresses. Our own scripts fit the elastic constants to them, and apply the published formulas."}, "structure": {"origin_choice": 2, "cell": {"a": 3.564, "c": 5.798}, "sites": [["Fe", "2a", 0.75, 0.25, 0], ["Fe", "2c", 0.25, 0.25, 0.3285], ["As", "2c", 0.25, 0.25, 0.7328]], "relaxed_in": "vdW-DF-cx", "starting_structure": "a measured one from the Crystallography Open Database"}, "values": {"longitudinal_sound_speed_of_a_polycrystal_in_km/s": 5.14, "shear_sound_speed_of_a_polycrystal_in_km/s": 2.24, "Debye_mean_of_the_sound_speeds_in_km/s": 2.5, "highest_sound_speed_in_any_direction_in_km/s": 6.21, "lowest_sound_speed_in_any_direction_in_km/s": 1.67, "acoustic_impedance_of_a_polycrystal_in_MRayl": 43.2, "Debye_temperature_from_the_elastic_constants_in_K": 322, "least_lattice_thermal_conductivity_at_300_K_by_Cahill's_model_in_W/(m_K)": 0.89, "lattice_thermal_conductivity_at_300_K_by_Slack's_formula_in_W/(m_K)": null}, "notes_on_the_results": {"notes": ["Sound, from the elastic constants by VASP's vdW-DF-cx: in a polycrystal 5.14 km/s lengthwise and 2.24 in shear, from a bulk modulus of 166 GPa, a shear modulus of 42.3 GPa and a density of 8.41 g/cm³. Its acoustic impedance is 43.2 MRayl.", "The three waves' speeds in km/s are 5.09, 2.81 and 1.67 along a; 6.21, 1.67 and 1.67 along c. Over all directions they range from 1.67 to 6.21.", "Debye temperature: 322 K, from a mean speed of 2.50 km/s, which is over the single crystal's directions and weights the slowest waves most.", "Cahill's model gives 0.89 W/(m K) at 300 K for the conductivity that its lattice would have as a glass, which is roughly the least that it could have.", "In vdW-DF-cx it is a metal, whose electrons carry and scatter heat, so Slack's estimate is left out."]}, "run_times": {"this_calculation": ["The learned potential PET-OMat, finite-difference Hessian to precondition DFT's relaxation, 5 runs (12 atoms): 8 to 9 s each on 4 vCPUs (Intel Xeon), summing to 44 s.", "VASP, vdW-DF-cx relaxation in a fixed cell for the elastic constants, 5 runs (12 atoms, 1,280 k-points, spin-polarised): from 21 min (2 steps) to 3.9 h (4 steps) on 16 vCPUs, summing to 11 h.", "Together these used 170 vCPU-hours."]}}